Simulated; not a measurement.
{"material": "amorphous Hf₆₇Mg₃₃ oxide", "nominal_atomic_percent": {"Hf": 25.09, "Mg": 12.36, "O": 62.55}, "how_its_cells_were_made": "The learned potential PET-MAD-S 1.6 cooled 6 melts of about 100 atoms (starting temperature 4100 to 4500 K) at 93 to 290 K/ps, with its pressure corrected to DFT's, to 45% of their starting temperature, and then to 300 K in a few ps. VASP, in r²SCAN+rVV10 without spin, then relaxed each glass's atoms and volume at 0 K. Springs kept the hot anions from pairing. So fast a quench leaves more disorder than a real glass has, and the composition may really crystallise or unmix.", "cell": "Number 6 of 6. One cell's values scatter about the glass's.", "atoms_in_the_cell": {"Hf": 25, "Mg": 13, "O": 63}, "structure": {"method": "A learned potential's quench, last relaxed in r²SCAN+rVV10 by our DFT code.", "cubic_cell_side_angstrom": 10.677, "positions_angstrom": {"Hf": [[3.96, 5.82, 9.94], [9.3, 1.26, 5.18], [3.18, 1.62, 9.66], [8.21, 9.02, 3.07], [0.25, 7.01, 4.92], [0.24, 1.45, 8.08], [0.51, 9.09, 7.44], [9.22, 6.43, 7.96], [3.41, 7.21, 6.92], [6.72, 0.14, 9.72], [4.72, 9.49, 4.02], [6.12, 1.38, 6.75], [3.55, 10.44, 6.84], [9.78, 8.67, 10.25], [1.15, 10.04, 4.04], [6.24, 5.1, 6.58], [0.56, 3.72, 10.5], [1.63, 6.49, 1.27], [9.97, 4.15, 2.83], [5.8, 3.24, 9.44], [2.29, 2.44, 4.6], [3.38, 5.94, 4.0], [3.83, 3.36, 2.03], [6.58, 7.68, 9.28], [1.3, 4.65, 7.48]], "Mg": [[9.46, 0.55, 1.64], [5.96, 1.01, 1.75], [3.78, 8.97, 9.65], [8.71, 3.33, 8.49], [8.33, 2.84, 0.65], [7.77, 8.98, 6.5], [9.01, 4.5, 5.6], [1.22, 1.77, 2.11], [6.99, 3.65, 3.65], [6.51, 6.88, 4.03], [7.63, 5.78, 0.84], [5.48, 7.95, 1.47], [2.08, 9.56, 1.21]], "O": [[5.27, 10.44, 8.04], [0.45, 1.32, 4.18], [1.6, 6.79, 3.31], [1.23, 3.57, 3.24], [7.17, 5.28, 4.78], [2.03, 5.22, 10.45], [2.57, 8.85, 7.94], [2.89, 9.48, 3.12], [1.65, 3.18, 6.28], [7.21, 7.13, 7.41], [4.39, 3.91, 0.01], [4.71, 7.43, 3.36], [10.65, 5.22, 1.2], [4.65, 7.44, 8.59], [2.1, 6.09, 5.72], [4.5, 2.24, 8.09], [9.68, 2.55, 6.87], [4.72, 6.16, 5.72], [5.86, 6.45, 0.09], [1.58, 3.0, 8.82], [6.97, 8.66, 4.7], [7.55, 4.02, 10.05], [0.68, 8.15, 0.7], [2.93, 10.52, 10.46], [2.18, 0.71, 8.04], [8.47, 6.96, 9.94], [8.85, 3.04, 4.3], [0.67, 10.59, 2.06], [7.76, 0.36, 6.2], [7.15, 1.82, 8.55], [6.23, 3.17, 5.96], [10.45, 5.62, 6.48], [3.38, 5.39, 2.02], [7.64, 1.03, 0.64], [1.41, 8.63, 5.62], [10.15, 2.52, 1.44], [7.34, 7.32, 2.27], [2.47, 0.45, 5.29], [9.75, 5.68, 4.05], [10.54, 10.23, 9.09], [0.08, 7.58, 8.73], [2.18, 2.58, 0.58], [10.53, 0.09, 6.47], [8.59, 0.33, 3.45], [5.15, 1.42, 10.53], [9.91, 2.27, 9.64], [8.08, 4.26, 2.03], [7.88, 9.34, 8.91], [5.69, 2.81, 2.44], [5.94, 9.86, 2.49], [3.72, 3.94, 4.13], [2.84, 5.69, 8.17], [10.36, 4.8, 8.88], [5.71, 9.16, 10.44], [3.11, 1.67, 2.84], [5.38, 4.92, 8.44], [10.1, 8.66, 3.86], [4.15, 8.75, 5.84], [3.3, 7.56, 0.37], [9.6, 8.01, 6.53], [8.83, 9.4, 1.13], [5.0, 0.44, 5.36], [8.1, 4.77, 7.34]]}}, "density": {"method": "The volume that VASP's r²SCAN+rVV10 gave after the learned potential's quench.", "known_error": "It was 4% from the measured density (root mean square) in 45 oxide glasses and dense films.", "g_per_cm3": 7.89}, "thermal_conductivity": {"method": "Calculated by the harmonic theory of Allen and Feldman, in r²SCAN+rVV10 without spin, by our plane-wave PAW DFT code. That relaxed the cell's atoms again at its volume, to 0.003 eV/Å, and found its force constants by perturbation theory, at 500 eV and Γ. They were interpolated to 4×4×4 wavevectors, with the long-ranged forces of the Born charges. A mode's diffusivity sums its couplings to the others by the heat flux, and we gave that sum's delta function a Gaussian's standard deviation of 1.2 meV, which is four spacings of the lower half of the modes. The modes have Bose–Einstein statistics, and the structure is frozen at every temperature. Anharmonicity, the long free paths of sound waves, any electrons' heat and a film's interfaces are left out.", "known_error": "It usually reads low, and it failed its check on films. For about 55 bulk oxide glasses at room temperature, it gave a median 0.8 of the measured value, and 0.65 to 1.1 for eight in ten. About a quarter of those were measured as diffusivities, which we multiplied by our own heat capacities. For 19 oxide and nitride films the median was 0.8 too, but that range was 0.5 to 1.6, and it predicted the changes between one laboratory's films no better than assuming none. In–Zn and In–Ga–Zn oxides read 0.45 to 0.75, and no oxide of Hf or Zr could be checked. Other temperatures are nearly unchecked, and the cold values can be much lower still, as Si₃N₄'s was at 100 K.", "at_300_k_w_per_m_k": 0.836, "along_x_y_and_z_at_300_k_w_per_m_k": [0.815, 0.859, 0.834], "by_temperature_w_per_m_k": {"100 K": 0.381, "150 K": 0.548, "200 K": 0.677, "250 K": 0.77, "300 K": 0.836, "400 K": 0.917, "500 K": 0.961, "600 K": 0.987}}, "dielectric_response": {"method": "Perturbation theory in r²SCAN+rVV10 by our DFT code, on a shifted 2×2×2 mesh, with the ions' part from the harmonic modes at Γ. One soft mode can dominate that part in a cell.", "known_error": "These weren't themselves checked against measurements. In 356 oxide cells both constants were a median 2% above those of a method in VASP, whose static constant erred by about 25% against measured oxides. That one was 1.6 to 1.8 times too high for five of nine films with much La or Zr, and only 0.4 to 0.6 of the four highest measured constants, those of Nb₂O₅, SrTa₂O₆, LaLuO₃ and a bismuth borate.", "electronic_dielectric_constant": 3.96, "static_dielectric_constant": 20.0, "mean_born_charges_e": {"Hf": 4.83, "Mg": 2.13, "O": -2.36}}, "notes_on_the_results": {"remarks": ["2 of the 6 melts showed Bragg peaks at first, and ended amorphous only when cooled again, faster."]}, "run_times": ["r²SCAN+rVV10 relaxation, perturbation theory with a field and Allen–Feldman sums in our DFT code (101 atoms): 857 s on 16 vCPUs (AMD EPYC)."]}